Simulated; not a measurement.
{"formula": "K3Tl3NiF8", "space_group": "R-3m", "property": "relaxed structure and formation energy", "method": {"name": "r²SCAN+U (U = 2.4 eV on Ni)", "program": "our DFT code", "known_error": "On oxides and halides with a U in our tests, it missed measured formation enthalpies by 0.03 eV per atom and volumes by 1% on average. Its competing phases and elements may have used any of our builds. Put on one zero, their energies agreed within 0.13 meV per atom in nine of ten, but about one magnetic run in fifty ended in another state."}, "notes": ["A learned potential took the relaxation's first steps, and DFT finished it. No distortion of lower symmetry was looked for, except any that an order of spins or orbitals brings, so the crystal may be unstable against one.", "The values with spin–orbit coupling rest on a further run, with no atom moved and the spins started along c. All the others leave it out. In our tests on six compounds, our DFT code and VASP differed by 0.01 eV per atom on average in the coupling's effect on the formation energy.", "The hull is built from a list of measured and predicted phases of these elements, in the same method. Most of those were relaxed by a learned potential and then loosely by DFT, which in a few left the potential's cell as it was.", "The energies of the metals with a U, and of O₂, F₂ and Cl₂, each have a shift that is fitted to measured formation enthalpies.", "In our tests on fluorides of Cr and Co, the method favoured the metal's higher valence by about 0.2 eV per metal atom, which bears on the energy above the hull.", "A label such as F1 counts that element's sites, in the structure's order.", "The formation energy is relative to bcc K, hcp Tl, Ni's fitted energy and F₂'s fitted energy.", "Our list of phases has no other structure of this formula, so none was compared.", "In our tests on five chlorides and bromides, the gap in r²SCAN with a U was up to 1.5 eV too narrow. We have tested no fluoride, whose gap may be several eV too narrow.", "With spin–orbit coupling a gap in r²SCAN+U is usually too narrow, so it needn't be nearer the real one than the gap without.", "r²SCAN+U can choose the wrong magnetic order, or give one to a crystal that really has none."], "caution": "Some of these results are doubtful; see the notes after them.", "values": {"formation_energy_eV_per_atom": -2.374, "energy_above_hull_meV_per_atom": 65, "band_gap_eV": 3.65, "gap_is_direct": false, "least_direct_gap_eV": 3.75, "density_g_per_cm3": 5.23, "volume_Å3_per_atom": 19.93, "magnetic_order": "ferromagnetic", "kind_of_order_is_decided_in_this_method": false, "net_moment_μB_per_formula_unit": 2.0, "formation_energy_with_spin_orbit_eV_per_atom": -2.337, "band_gap_with_spin_orbit_eV": 3.49, "dimensions_of_bonding": 3, "is_polar": false, "nearest_neighbours_Å": {"Ni–F": 2.05, "K–F": 2.59, "Tl–F": 2.73}, "neighbours": {"K": "6 F (2 at 2.59 and 4 at 2.67 Å)", "Tl": "6 F (2 at 2.73 and 4 at 2.78 Å)", "Ni": "6 F at 2.05 Å [NiF₆ octahedron]", "F1": "3 K at 2.59 Å and 3 Tl at 2.73 Å", "F2": "1 Ni at 2.05 Å, 2 K at 2.67 Å and 2 Tl at 2.78 Å"}, "shortest_distances_of_other_pairs_Å": {"K–K": 3.7, "K–Ni": 3.7, "Tl–Tl": 3.7, "K–Tl": 3.8, "Tl–Ni": 3.8}, "lowest_mixture_of_other_formulas": [{"formula": "K2NiF4", "space_group": "I4/mmm", "share_of_atoms": 0.467, "formation_energy_eV_per_atom": -2.765, "structure_is_from": "the Materials Project"}, {"formula": "TlF", "space_group": "Pbcm", "share_of_atoms": 0.4, "formation_energy_eV_per_atom": -1.893, "structure_is_from": "the Materials Project"}, {"formula": "KF", "space_group": "Fm-3m", "share_of_atoms": 0.133, "formation_energy_eV_per_atom": -2.939, "structure_is_from": "the Materials Project"}], "energy_above_that_mixture_meV_per_atom": 65}, "structure": {"cell": {"a": 7.41, "c": 18.863}, "sites": [["K", "9d", 0.5, 0, 0.5], ["Tl", "9e", 0.5, 0, 0], ["Ni", "3b", 0, 0, 0.5], ["F", "6c", 0, 0, 0.2436], ["F", "18h", 0.1313, 0.8687, 0.5621]], "relaxed_in": "r²SCAN+U (U = 2.4 eV on Ni)", "before_relaxation": {"source": "a calculated one from the Alexandria database", "space_group": "R-3m", "cell": {"a": 7.529, "c": 19.12}, "sites": [["K", "9d", 0.5, 0, 0.5], ["Tl", "9e", 0.5, 0, 0], ["Ni", "3b", 0, 0, 0.5], ["F", "6c", 0, 0, 0.244], ["F", "18h", 0.1314, 0.8686, 0.5622]]}}, "notes_on_the_results": {"notes": ["Another state ties with parallel spins, which are shown by convention.", "Through its 6 F, Tl shares edges with 4 Tl and 2 Ni. Through its 6 F, Ni shares edges with 6 Tl. That count leaves out K.", "The magnetic order is undecided, since the lowest states are too close to rank with confidence. The spins lie 7.4 Å or more apart and hardly couple, so they would be paramagnetic at all but the lowest temperatures.", "The gap depends on the order: in r²SCAN+U and on the same k-points, another state, with opposed spins and no net moment, has a gap that is 0.13 eV wider.", "Occupations of the d shells' natural orbitals, out of 1 for each spin, with U = 2.4 eV on Ni: Ni, majority 1.00 × 5 and minority 1.00 × 3, 0.10 × 2.", "The band gap is indirect, from the zone-boundary point k = (0.5, 0, 0.5) to the zone-boundary point k = (0, 0.5, 1). Both edges of the gap belong to the minority spin. The least direct gap within one spin lies at the zone-boundary point k = (0.5, 0, 0.5). Here k is in the reciprocal axes of the conventional cell."]}, "run_times": {"relaxation_and_ground_state": ["The learned potential PET-OMat, first guess at the structure, which DFT may not use (15 atoms): 7 s on 4 vCPUs (Intel Xeon).", "Our DFT code, r²SCAN+U single point, 8 runs: from 9 s (15 atoms, 3×3×3 k-mesh, spin-polarised) to 34 s (15 atoms, 5×5×5 k-mesh, spin-polarised) on 4 vCPUs (Intel Xeon), summing to 2.9 min.", "Our DFT code, r²SCAN+U single point, 3 runs (30 atoms, spin-polarised): from 8 s to 16 s (both of those: 32 k-points, light settings) on 16 vCPUs, summing to 38 s.", "Our DFT code, r²SCAN+U relaxation (15 atoms, 3×3×3 k-mesh, spin-polarised, 5 steps): 6 s on 16 vCPUs (AMD EPYC).", "Our DFT code, r²SCAN+U single point with band energies, 2 runs (15 atoms, 128 k-points, spin-polarised): 8 s (bands at 10 k-points) and 12 s (bands at 32 k-points) on 16 vCPUs.", "Our DFT code, r²SCAN+U single point with band energies (15 atoms, 3×3×3 k-mesh, bands at 11 k-points, spin-polarised): 16 s on 4 vCPUs (Intel Xeon).", "Our DFT code, r²SCAN+U+SOC single point with band energies, 2 runs (15 atoms, 3×3×3 k-mesh): 7 s (with a search for the band edges over many further k-points) and 10 s (bands at 11 k-points) on 16 vCPUs (AMD EPYC).", "Together these used 35 vCPU-minutes."]}}